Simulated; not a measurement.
{"formula": "MgGaAs", "space_group": "C2", "property": "orbital make-up of the electronic states", "method": {"name": "r²SCAN, with Löwdin's projections of the states", "program": "our DFT code", "known_error": "In our tests on 61 crystals, our DFT code and VASP agreed within 0.05 eV on a centre and 1 point on a share nine times in ten, but another choice of orbitals often changes a share by 10 to 60% of itself, and typically moves a centre by 0.1 eV, or by 0.3 for an early metal's d and 0.7 for a metal's p."}, "notes": ["Our DFT code projects the states on free atoms' orbitals, made orthogonal by Löwdin's method, and our own script averages over energy, so counts and shares are approximate.", "A shell's centre is the mean energy of the middle 80% of its filled states, over all its element's atoms, and its marks are the means around their 10% and 90% points. Its count includes its share of the bonds, so a formally empty shell has one too.", "Energies are from the valence-band top, and states are counted down to −17 eV. A shell may have gaps between its marks, so its centre is a mean and needn't be a level. Weight in a distant band can pull a mark far out, and the centre too.", "The shares of the highest filled and the lowest empty state are means over any states that are degenerate with them. Those within 0.3 eV can differ, since a flatter band nearby can outweigh that state.", "The rest of the states lies in shells that aren't named, such as most elements' outer s, or in no orbital, as between the atoms. Most metals' empty p shells aren't projected on, so their neighbours' counts and shares take in part of that weight."], "caution": "The crystal's structure or ground state is in some doubt; see the notes after the results.", "structure": {"cell": {"a": 7.859, "b": 4.545, "c": 7.936, "beta": 108.54}, "sites": [["Mg", "4c", 0.2322, 0, 0.1499], ["Ga", "4c", 0.1925, 0.0612, 0.5131], ["As", "4c", 0.0868, 0.998, 0.785]], "relaxed_in": "r²SCAN", "starting_structure": "a calculated one from the Alexandria database"}, "values": {"filled_shells": {"Ga 4s": {"electrons_per_atom": 1.2, "centre_eV": -6.56, "lower_mark_eV": -10.9, "upper_mark_eV": -2.0}, "Ga 4p": {"electrons_per_atom": 2.0, "centre_eV": null, "lower_mark_eV": null, "upper_mark_eV": -1.0}, "As 4s": {"electrons_per_atom": 1.7, "centre_eV": -11.18, "lower_mark_eV": -12.1, "upper_mark_eV": -6.7}, "As 4p": {"electrons_per_atom": 4.4, "centre_eV": -3.01, "lower_mark_eV": -5.7, "upper_mark_eV": -1.4}}, "shares_within_0.3_eV_of_the_valence_band_top_percent": {"Ga 4p": 51, "As 4p": 34, "Ga 4s": 9, "As 4s": 1, "the rest": 6}, "shares_within_0.3_eV_of_the_conduction_band_bottom_percent": {"Ga 4s": 31, "Ga 4p": 29, "As 4p": 13, "As 4s": 5, "the rest": 22}, "shares_of_the_highest_filled_state_percent": {"Ga 4p": 58, "As 4p": 34, "Ga 4s": 3, "the rest": 4}, "shares_of_the_lowest_empty_state_percent": {"Ga 4s": 34, "Ga 4p": 32, "As 4p": 12, "As 4s": 1, "the rest": 21}}, "ground_state": {"method": "r²SCAN", "program": "our DFT code", "energy_above_hull_meV_per_atom": 117, "magnetic_order": "none"}, "repeats": [{"of": "the analysis of the shells", "report": ["Where the record gives no value, any figure that this repeat has for it isn't a value either.", "Our own script projected VASP's r²SCAN states of our DFT code's structure on free atoms' orbitals, made orthogonal by Löwdin's method, so counts and shares are approximate.", "Filled states per atom, of the shells that this analysis covers, with their centre, and in brackets their mean energies around the 10% and the 90% mark: Ga 4s, 1.1 electrons at −6.52 eV (−10.77 to −1.98); Ga 4p, 2.0 electrons at −4.28 eV (−10.76 to −1.04); As 4s, 1.7 electrons at −11.21 eV (−12.13 to −6.93); As 4p, 4.5 electrons at −3.02 eV (−5.75 to −1.37).", "Energies are from the valence-band top, and states are counted down to −17 eV. A shell may have gaps between its marks, and a little weight in a distant band can pull either one far out."]}, {"of": "the analysis of the band edges", "report": ["Where the record gives no value, any figure that this repeat has for it isn't a value either.", "Our own script projected VASP's r²SCAN states of our DFT code's structure on free atoms' orbitals, made orthogonal by Löwdin's method, so counts and shares are approximate.", "States within 0.3 eV of the valence-band top: 51% Ga 4p, 34% As 4p, 10% Ga 4s, 1% As 4s and 5% in other orbitals. The highest filled state itself is 59% Ga 4p, 34% As 4p, 3% Ga 4s and 4% in other orbitals.", "States within 0.3 eV of the conduction-band bottom: 31% Ga 4s, 29% Ga 4p, 13% As 4p, 5% As 4s and 21% in other orbitals. The lowest empty state itself is 35% Ga 4s, 32% Ga 4p, 12% As 4p, 1% As 4s and 21% in other orbitals.", "The analysis covers only Ga 4s, Ga 4p, As 4s and As 4p, so any other shell, such as the s of Mg, counts among the other orbitals, however large its part."]}], "notes_on_the_results": {"notes": ["Part of Ga 4p lies far down, among the s bands, which pull its lower mark down to −11.0 eV, and can pull its centre too, which comes out at −4.35 eV, so neither is given as a value.", "The remaining notes are on the crystal's structure and ground state.", "In r²SCAN, a gap as narrow as this crystal's is often half the real one, or less."]}, "run_times": {"this_property": ["Our DFT code, r²SCAN single point with density of states (6 atoms, 256 k-points, 1,568-point k-mesh for the density of states): 17 s on 16 vCPUs (AMD EPYC)."]}}